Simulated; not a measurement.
{"material": "PtIn₂ on AlP(001)", "family": "metallic compounds on III–V and II–VI semiconductors", "design": {"semiconductor": "AlP", "face": "(001)", "contact": "PtIn2"}, "name": "PtIn₂ on AlP(001)", "semiconductor": "AlP", "semiconductor_face": "(001)", "contact": "PtIn2", "contact_structure": "relaxed from COD 9009697", "contact_space_group": "Fm-3m", "spin": "none, so any magnetic order is left out", "terminating_element": null, "segregated_element": null, "method": "Periodic cells of alternating semiconductor and contact, each with two interfaces and its own orientation of the contact, which takes the strain. The learned potential PET-MAD chose each cell's endings and arrangement. Our DFT code then relaxed all but the semiconductor's middle in r²SCAN (PAW, 480 eV). A barrier joins r²SCAN's Fermi level to the bulk's HSE06 band edges through the electrostatic potential in that middle, with spin–orbit coupling in the valence edge. It and the interface energy are means of the cell's two interfaces. The interface energy is against the bulk semiconductor and the strained contact, whose strain energy is the learned potential's, at the chemical potentials given, which are in the middle of any range that is left free, and against the pure element for any added atoms. That with no reservoir has each cell at the potentials that favour it least, of those that the two crystals allow. A relaxation has settled once its forces are under 0.12 eV/Å and the next step promises under 0.03 eV, or once they are under 0.35 eV/Å and two steps have gained under 0.03 eV.", "check_against_measurements": {"summary": "This method failed its comparison with measurements on such contacts. Against 47 published barriers of cleanly laid contacts on III–V crystals, nearly all pure metals and two on an antimony-covered face, it was 0.30 eV off (root mean square), and 0.19 eV too low on average. The difference between two contacts on one crystal was 0.22 eV off, which is worse than the 0.17 eV of predicting none, though the difference between two semiconductors under one metal did beat that. These compounds, the ordered alloys and interface energies are unchecked. So these values are this method's, and aren't known to be a real contact's.", "properties": {}}, "notes": ["every interface is clean and at 0 K; the search lets the outer 3 to 4 Å of each crystal mix, which for a reactive metal can take up most or all of the contact, as that may be only 11 Å thick", "the search is short and can miss the lowest arrangement, and the barriers have no image lowering or band bending", "the k-mesh is shifted to leave out the zone's centre, so states at a band's very edge aren't sampled; a negative barrier means that the Fermi level lies in the band, and its size is rough", "VASP supplied the band edges' small steps from the k-mesh to the true extrema, and the spin–orbit shift"], "electron_barrier_eV": 0.94, "hole_barrier_eV": 1.32, "hse06_band_gap_eV": 2.26, "interface_energy_J_per_m2": 1.12, "interface_energy_with_no_reservoir_J_per_m2": 1.59, "values_are": "means over the cells", "cells_without_a_result": 0, "barrier_standard_error_eV": 0.08, "barrier_standard_error_is": "from the 0.14 eV by which such a contact's cells usually scatter", "chemical_potentials_against_the_elements_eV": {"Al": -0.75, "P": -0.75, "Pt": -0.91, "In": -0.46}, "cells": [{"contact_face": "(111)", "contact_strains_percent": [2.5, -1.3], "area_angstrom2": 89.8, "formula": "Al54In30P48Pt21", "electron_barrier_eV": 1.01, "hole_barrier_eV": 1.25, "interface_energy_J_per_m2": 1.05, "rough_electron_barriers_at_the_semiconductors_upper_and_lower_faces_from_the_field_in_its_middle_eV": [1.08, 0.93], "k_mesh": [4, 2, 1], "largest_force_eV_per_angstrom": 0.086, "relaxation_settled": true, "thickest_mixed_layer_angstrom": 1.1, "contact_atoms": 51, "contact_atoms_over_3.6_angstrom_from_the_semiconductors": 30, "structure_from_the_learned_potential": {"lattice_angstrom": [[-7.738, 0.0, 0.0], [-3.869, -11.608, 0.0], [-0.865, 1.489, 35.308]], "species": ["In", "In", "In", "In", "In", "In", "In", "In", "In", "In", "Pt", "Pt", "Pt", "Pt", "Pt", "Al", "Al", "Al", "Al", "Al", "Al", "P", "P", "P", "P", "P", "P", "Al", "Al", "Al", "Al", "Al", "Al", "P", "P", "P", "P", "P", "P", "Al", "Al", "Al", "Al", "Al", "Al", "P", "P", "P", "P", "P", "P", "Al", "Al", "Al", "Al", "Al", "Al", "P", "P", "P", "P", "P", "P", "Al", "Al", "Al", "Al", "Al", "Al", "P", "P", "P", "P", "P", "P", "Al", "Al", "Al", "Al", "Al", "Al", "P", "P", "P", "P", "P", "P", "Al", "Al", "Al", "Al", "Al", "Al", "P", "P", "P", "P", "P", "P", "Al", "Al", "Al", "Al", "Al", "Al", "P", "P", "P", "P", "P", "P", "Al", "Al", "Pt", "Al", "Al", "Al", "Al", "Pt", "Pt", "Pt", "Pt", "Pt", "In", "In", "In", "In", "In", "In", "In", "In", "In", "In", "Pt", "Pt", "Pt", "Pt", "Pt", "In", "In", "In", "In", "In", "In", "In", "In", "In", "In", "Pt", "Pt", "Pt", "Pt", "Pt"], "cartesian_positions_angstrom": [[-8.576, -3.873, -15.716], [-4.755, -6.194, -15.443], [-4.742, -1.547, -15.433], [-8.558, -8.483, -15.347], [-4.69, -10.844, -15.348], [-2.125, -6.22, -13.744], [-2.119, -1.51, -13.741], [-5.991, -3.868, -13.664], [-9.755, -10.754, -13.397], [-5.89, -8.59, -13.406], [-8.717, -3.867, -13.004], [-4.709, -6.128, -12.7], [-4.704, -1.618, -12.692], [-8.578, -8.353, -12.562], [-4.708, -10.985, -12.563], [-7.282, -1.541, -12.297], [-7.286, -6.189, -12.301], [-3.349, -3.866, -11.923], [-7.087, -11.441, -11.621], [-3.219, -7.901, -11.624], [-8.087, -3.867, -10.754], [-7.884, -9.522, -10.512], [-4.012, -9.82, -10.512], [-3.863, -1.95, -10.365], [-3.869, -5.78, -10.372], [-7.638, -1.789, -9.975], [-7.642, -5.946, -9.978], [-9.769, -9.803, -9.086], [-5.9, -9.543, -9.088], [-1.981, -1.851, -8.876], [-1.986, -5.885, -8.879], [-5.656, -5.794, -8.784], [-5.652, -1.944, -8.782], [-1.947, -3.868, -7.561], [-5.857, -11.488, -7.588], [-9.728, -7.855, -7.589], [-5.783, -7.762, -7.511], [-9.651, -11.583, -7.51], [-5.74, -3.87, -7.445], [-7.766, -7.752, -6.192], [-7.737, -3.869, -6.157], [-3.864, -7.762, -6.148], [-3.825, -3.869, -6.112], [-3.863, 0.024, -6.148], [-0.027, 0.014, -6.191], [-7.738, -5.804, -4.788], [-7.738, -1.935, -4.788], [-3.869, -5.804, -4.788], [-3.869, -1.935, -4.788], [-7.738, -9.673, -4.788], [-3.869, -9.673, -4.788], [-5.804, -9.673, -3.42], [-5.804, -5.804, -3.42], [-9.673, -9.673, -3.42], [-1.935, -5.804, -3.42], [-1.935, -1.935, -3.42], [-5.804, -1.935, -3.42], [-5.804, -7.738, -2.052], [-5.804, -3.869, -2.052], [-9.673, -7.738, -2.052], [-1.935, -3.869, -2.052], [-1.935, 0.0, -2.052], [-5.804, 0.0, -2.052], [-3.869, -11.608, -0.684], [-3.869, -7.738, -0.684], [-7.738, -11.608, -0.684], [-7.738, -7.738, -0.684], [-7.738, -3.869, -0.684], [-3.869, -3.869, -0.684], [-3.869, -9.673, 0.684], [-3.869, -5.804, 0.684], [-7.738, -9.673, 0.684], [-7.738, -5.804, 0.684], [-7.738, -1.935, 0.684], [-3.869, -1.935, 0.684], [-5.804, -1.935, 2.052], [-9.673, -9.673, 2.052], [-1.935, -1.935, 2.052], [-5.804, -9.673, 2.052], [-5.804, -5.804, 2.052], [-1.935, -5.804, 2.052], [-9.673, -11.608, 3.42], [-9.673, -7.738, 3.42], [-5.804, -11.608, 3.42], [-5.804, -7.738, 3.42], [-5.804, -3.869, 3.42], [-1.935, -3.869, 3.42], [-3.869, -3.869, 4.788], [-7.738, -11.608, 4.788], [-7.738, -3.869, 4.788], [-3.869, -11.608, 4.788], [-3.869, -7.738, 4.788], [-7.738, -7.738, 4.788], [-3.884, -1.941, 6.141], [-7.798, -9.673, 6.172], [-7.698, -1.947, 6.225], [-3.844, -9.666, 6.186], [-3.864, -5.801, 6.134], [-7.741, -5.798, 6.119], [-5.831, -9.674, 7.469], [-9.658, -5.825, 7.49], [-5.812, -5.763, 7.481], [-1.98, -1.95, 7.514], [-9.683, -9.677, 7.656], [-5.721, -1.967, 7.639], [-5.939, -7.717, 8.748], [-5.805, -11.588, 8.841], [-1.891, -3.907, 8.875], [-5.57, -3.939, 8.966], [-5.66, -0.035, 9.005], [-9.746, -7.654, 9.01], [-7.726, -0.69, 9.976], [-7.595, -3.569, 10.053], [-4.077, -7.324, 10.099], [-3.078, -4.928, 10.657], [-6.835, -7.128, 10.855], [-6.827, -11.581, 10.976], [-10.725, -9.322, 11.121], [-5.539, -4.827, 11.276], [-9.334, -7.084, 11.368], [-9.393, -11.466, 11.394], [-1.507, -2.238, 11.435], [-5.507, -9.355, 11.718], [-4.297, -2.393, 12.16], [-8.098, -9.295, 12.516], [-8.208, -4.785, 12.474], [-0.372, -0.023, 12.654], [-4.354, -6.959, 12.727], [-5.57, -4.619, 14.138], [-5.478, -0.058, 14.192], [-9.391, -7.042, 14.255], [-1.684, -2.399, 14.223], [-5.531, -9.358, 14.464], [-0.358, -0.08, 15.319], [-8.142, -9.336, 15.3], [-4.257, -7.027, 15.369], [-8.135, -4.712, 15.211], [-4.279, -2.384, 15.106], [-6.879, -6.993, 16.188], [-3.018, -4.679, 16.072], [-6.866, -2.403, 16.092], [-3.02, -0.094, 16.096], [-10.703, -9.352, 16.224], [-0.355, 0.002, 18.043], [-8.099, -9.319, 18.062], [-4.242, -7.045, 18.088], [-8.106, -4.749, 17.977], [-4.271, -2.379, 17.904], [-6.821, -2.386, 18.852], [-3.008, -0.052, 18.834], [-10.686, -9.306, 19.036], [-6.838, -7.051, 19.013], [-3.009, -4.704, 18.827]]}, "structure_relaxed_in_r2scan": {"lattice_angstrom": [[-7.738, 0.0, 0.0], [-3.869, -11.608, 0.0], [-0.898, 1.508, 35.271]], "species": ["In", "In", "In", "In", "In", "In", "In", "In", "In", "In", "Pt", "Pt", "Pt", "Pt", "Pt", "Al", "Al", "Al", "Al", "Al", "Al", "P", "P", "P", "P", "P", "P", "Al", "Al", "Al", "Al", "Al", "Al", "P", "P", "P", "P", "P", "P", "Al", "Al", "Al", "Al", "Al", "Al", "P", "P", "P", "P", "P", "P", "Al", "Al", "Al", "Al", "Al", "Al", "P", "P", "P", "P", "P", "P", "Al", "Al", "Al", "Al", "Al", "Al", "P", "P", "P", "P", "P", "P", "Al", "Al", "Al", "Al", "Al", "Al", "P", "P", "P", "P", "P", "P", "Al", "Al", "Al", "Al", "Al", "Al", "P", "P", "P", "P", "P", "P", "Al", "Al", "Al", "Al", "Al", "Al", "P", "P", "P", "P", "P", "P", "Al", "Al", "Pt", "Al", "Al", "Al", "Al", "Pt", "Pt", "Pt", "Pt", "Pt", "In", "In", "In", "In", "In", "In", "In", "In", "In", "In", "Pt", "Pt", "Pt", "Pt", "Pt", "In", "In", "In", "In", "In", "In", "In", "In", "In", "In", "Pt", "Pt", "Pt", "Pt", "Pt"], "cartesian_positions_angstrom": [[-8.524, -3.877, -15.695], [-4.72, -6.197, -15.494], [-4.711, -1.552, -15.477], [-8.557, -8.502, -15.358], [-4.691, -10.836, -15.366], [-2.127, -6.224, -13.737], [-2.118, -1.514, -13.725], [-5.991, -3.866, -13.66], [-9.756, -10.766, -13.409], [-5.885, -8.578, -13.419], [-8.714, -3.871, -12.976], [-4.722, -6.135, -12.738], [-4.72, -1.602, -12.725], [-8.562, -8.351, -12.549], [-4.693, -10.982, -12.549], [-7.305, -1.571, -12.293], [-7.302, -6.158, -12.304], [-3.338, -3.862, -11.896], [-7.093, -11.446, -11.63], [-3.224, -7.894, -11.633], [-8.134, -3.867, -10.706], [-7.877, -9.549, -10.492], [-4.011, -9.788, -10.496], [-3.853, -1.95, -10.369], [-3.854, -5.78, -10.377], [-7.634, -1.782, -9.968], [-7.639, -5.955, -9.976], [-9.77, -9.804, -9.079], [-5.902, -9.542, -9.075], [-1.982, -1.848, -8.871], [-1.986, -5.885, -8.875], [-5.645, -5.793, -8.79], [-5.643, -1.945, -8.783], [-1.944, -3.868, -7.56], [-5.853, -11.488, -7.586], [-9.725, -7.854, -7.591], [-5.782, -7.757, -7.51], [-9.651, -11.586, -7.509], [-5.74, -3.871, -7.448], [-7.766, -7.75, -6.192], [-7.738, -3.869, -6.161], [-3.862, -7.761, -6.15], [-3.822, -3.87, -6.116], [-3.861, 0.023, -6.149], [-0.026, 0.012, -6.19], [-7.738, -5.804, -4.788], [-7.738, -1.935, -4.788], [-3.869, -5.804, -4.788], [-3.869, -1.935, -4.788], [-7.738, -9.673, -4.788], [-3.869, -9.673, -4.788], [-5.804, -9.673, -3.42], [-5.804, -5.804, -3.42], [-9.673, -9.673, -3.42], [-1.935, -5.804, -3.42], [-1.935, -1.935, -3.42], [-5.804, -1.935, -3.42], [-5.804, -7.738, -2.052], [-5.804, -3.869, -2.052], [-9.673, -7.738, -2.052], [-1.935, -3.869, -2.052], [-1.935, 0.0, -2.052], [-5.804, 0.0, -2.052], [-3.869, -11.608, -0.684], [-3.869, -7.738, -0.684], [-7.738, -11.608, -0.684], [-7.738, -7.738, -0.684], [-7.738, -3.869, -0.684], [-3.869, -3.869, -0.684], [-3.869, -9.673, 0.684], [-3.869, -5.804, 0.684], [-7.738, -9.673, 0.684], [-7.738, -5.804, 0.684], [-7.738, -1.935, 0.684], [-3.869, -1.935, 0.684], [-5.804, -1.935, 2.052], [-9.673, -9.673, 2.052], [-1.935, -1.935, 2.052], [-5.804, -9.673, 2.052], [-5.804, -5.804, 2.052], [-1.935, -5.804, 2.052], [-9.673, -11.608, 3.42], [-9.673, -7.738, 3.42], [-5.804, -11.608, 3.42], [-5.804, -7.738, 3.42], [-5.804, -3.869, 3.42], [-1.935, -3.869, 3.42], [-3.869, -3.869, 4.788], [-7.738, -11.608, 4.788], [-7.738, -3.869, 4.788], [-3.869, -11.608, 4.788], [-3.869, -7.738, 4.788], [-7.738, -7.738, 4.788], [-3.884, -1.942, 6.139], [-7.798, -9.672, 6.168], [-7.692, -1.947, 6.221], [-3.843, -9.665, 6.188], [-3.862, -5.807, 6.137], [-7.725, -5.807, 6.123], [-5.832, -9.686, 7.474], [-9.65, -5.841, 7.478], [-5.8, -5.775, 7.502], [-1.976, -1.974, 7.508], [-9.68, -9.678, 7.656], [-5.715, -1.967, 7.65], [-5.963, -7.739, 8.778], [-5.823, -11.611, 8.83], [-1.896, -3.944, 8.848], [-5.584, -3.936, 8.973], [-5.68, -0.032, 9.012], [-9.717, -7.662, 9.009], [-7.75, -0.712, 9.96], [-7.629, -3.548, 10.033], [-4.052, -7.317, 10.044], [-3.062, -4.859, 10.703], [-6.864, -7.084, 10.853], [-6.832, -11.583, 10.967], [-10.707, -9.301, 11.146], [-5.545, -4.806, 11.303], [-9.349, -7.087, 11.381], [-9.392, -11.448, 11.408], [-1.539, -2.228, 11.514], [-5.509, -9.33, 11.649], [-4.3, -2.385, 12.198], [-8.073, -9.293, 12.507], [-8.217, -4.761, 12.463], [-0.376, -0.008, 12.631], [-4.328, -6.933, 12.678], [-5.564, -4.621, 14.16], [-5.484, -0.045, 14.208], [-9.381, -7.037, 14.262], [-1.677, -2.386, 14.274], [-5.529, -9.334, 14.435], [-0.367, -0.037, 15.285], [-8.139, -9.323, 15.286], [-4.255, -7.008, 15.338], [-8.12, -4.716, 15.197], [-4.286, -2.372, 15.114], [-6.872, -6.983, 16.159], [-3.015, -4.674, 16.04], [-6.868, -2.376, 16.07], [-3.031, -0.074, 16.074], [-10.706, -9.336, 16.19], [-0.367, 0.006, 18.036], [-8.129, -9.328, 18.072], [-4.268, -7.022, 18.082], [-8.113, -4.731, 17.986], [-4.258, -2.375, 17.915], [-6.799, -2.372, 18.831], [-3.001, -0.059, 18.821], [-10.729, -9.292, 19.014], [-6.878, -7.046, 18.987], [-2.996, -4.686, 18.806]]}}, {"contact_face": "(110)", "contact_strains_percent": [4.7, -1.3], "area_angstrom2": 89.8, "formula": "Al48In36P49Pt18", "electron_barrier_eV": 0.91, "hole_barrier_eV": 1.35, "interface_energy_J_per_m2": 1.14, "rough_electron_barriers_at_the_semiconductors_upper_and_lower_faces_from_the_field_in_its_middle_eV": [0.99, 0.84], "k_mesh": [4, 2, 1], "largest_force_eV_per_angstrom": 0.041, "relaxation_settled": true, "thickest_mixed_layer_angstrom": 0.0, "contact_atoms": 54, "contact_atoms_over_3.6_angstrom_from_the_semiconductors": 36, "structure_from_the_learned_potential": {"lattice_angstrom": [[7.738, 0.0, 0.0], [0.0, 11.608, 0.0], [2.224, 3.317, 35.877]], "species": ["In", "In", "Pt", "In", "Pt", "In", "Pt", "In", "In", "Pt", "In", "In", "Pt", "In", "In", "In", "In", "Pt", "P", "Al", "Al", "Al", "Al", "Al", "Al", "P", "P", "P", "P", "P", "P", "Al", "Al", "Al", "Al", "Al", "Al", "P", "P", "P", "P", "P", "P", "Al", "Al", "Al", "Al", "Al", "Al", "P", "P", "P", "P", "P", "P", "Al", "Al", "Al", "Al", "Al", "Al", "P", "P", "P", "P", "P", "P", "Al", "Al", "Al", "Al", "Al", "Al", "P", "P", "P", "P", "P", "P", "Al", "Al", "Al", "Al", "Al", "Al", "P", "P", "P", "P", "P", "P", "Al", "Al", "Al", "Al", "Al", "Al", "P", "P", "P", "P", "P", "P", "Al", "Al", "Al", "Al", "Al", "Al", "P", "P", "P", "P", "P", "P", "In", "In", "Pt", "Pt", "In", "Pt", "In", "In", "In", "In", "In", "Pt", "Pt", "In", "Pt", "In", "In", "In", "In", "In", "In", "In", "In", "In", "Pt", "Pt", "Pt", "In", "In", "In", "In", "In", "In", "Pt", "Pt", "Pt"], "cartesian_positions_angstrom": [[0.07, 8.812, -13.544], [5.196, 1.129, -13.532], [0.044, 6.003, -13.493], [2.704, 10.911, -13.504], [5.228, 9.807, -13.477], [0.096, 3.162, -13.487], [2.688, 2.2, -13.48], [2.688, 5.02, -13.331], [5.153, 6.968, -13.248], [1.419, 9.937, -11.395], [6.505, 10.956, -11.374], [1.332, 1.135, -11.289], [6.487, 2.082, -11.299], [6.585, 4.865, -11.23], [1.16, 6.929, -11.185], [3.944, 8.854, -11.062], [3.874, 3.081, -11.091], [3.849, 5.925, -10.86], [7.634, 8.981, -9.857], [5.609, 1.963, -9.016], [5.383, 5.841, -8.916], [2.421, 5.829, -8.882], [1.952, 9.706, -8.888], [2.39, 1.987, -8.856], [5.575, 9.588, -8.828], [5.769, 0.024, -7.588], [1.91, 3.91, -7.568], [5.766, 3.878, -7.574], [1.969, 0.044, -7.536], [2.018, 7.74, -7.519], [5.785, 7.673, -7.466], [3.884, 0.002, -6.143], [3.858, 3.868, -6.155], [3.881, 7.732, -6.099], [-0.016, 0.01, -6.183], [-0.036, 3.882, -6.178], [0.042, 7.726, -6.173], [3.869, 1.935, -4.788], [3.869, 5.804, -4.788], [3.869, 9.673, -4.788], [0.0, 1.935, -4.788], [0.0, 5.804, -4.788], [0.0, 9.673, -4.788], [5.804, 9.673, -3.42], [5.804, 1.935, -3.42], [5.804, 5.804, -3.42], [1.935, 9.673, -3.42], [1.935, 1.935, -3.42], [1.935, 5.804, -3.42], [5.804, 11.608, -2.052], [5.804, 3.869, -2.052], [5.804, 7.738, -2.052], [1.935, 11.608, -2.052], [1.935, 3.869, -2.052], [1.935, 7.738, -2.052], [0.0, 7.738, -0.684], [0.0, 0.0, -0.684], [0.0, 3.869, -0.684], [3.869, 7.738, -0.684], [3.869, 0.0, -0.684], [3.869, 3.869, -0.684], [0.0, 9.673, 0.684], [0.0, 1.935, 0.684], [0.0, 5.804, 0.684], [3.869, 9.673, 0.684], [3.869, 1.935, 0.684], [3.869, 5.804, 0.684], [1.935, 5.804, 2.052], [1.935, 9.673, 2.052], [1.935, 1.935, 2.052], [5.804, 5.804, 2.052], [5.804, 9.673, 2.052], [5.804, 1.935, 2.052], [1.935, 7.738, 3.42], [1.935, 11.608, 3.42], [1.935, 3.869, 3.42], [5.804, 7.738, 3.42], [5.804, 11.608, 3.42], [5.804, 3.869, 3.42], [3.869, 3.869, 4.788], [3.869, 7.738, 4.788], [3.869, 0.0, 4.788], [7.738, 3.869, 4.788], [7.738, 7.738, 4.788], [7.738, 0.0, 4.788], [3.885, 5.807, 6.16], [3.899, 9.665, 6.158], [3.894, 1.936, 6.165], [7.706, 5.809, 6.158], [7.726, 9.672, 6.155], [7.712, 1.932, 6.157], [1.928, 1.946, 7.48], [1.926, 5.871, 7.48], [1.942, 9.597, 7.483], [5.817, 9.708, 7.575], [5.794, 5.777, 7.586], [5.81, 1.915, 7.589], [2.019, 11.557, 8.741], [1.838, 3.935, 8.778], [5.806, 7.755, 8.912], [1.924, 7.726, 8.955], [5.735, 3.816, 9.014], [5.885, 0.02, 9.054], [3.663, 3.917, 10.238], [0.255, 11.518, 10.267], [3.812, 11.603, 10.265], [0.018, 3.946, 10.292], [3.901, 7.787, 10.315], [7.694, 7.751, 10.338], [0.705, 1.939, 11.502], [3.052, 1.94, 11.501], [3.696, 5.815, 11.637], [0.441, 9.611, 11.714], [4.001, 9.751, 11.736], [7.29, 5.809, 11.742], [6.294, 10.526, 13.125], [1.712, 6.531, 13.14], [2.24, 9.302, 13.308], [5.313, 5.457, 13.303], [4.783, 2.554, 13.485], [7.331, 1.498, 13.536], [2.017, 0.362, 13.801], [7.524, 4.139, 13.865], [4.564, 7.991, 13.878], [3.75, 4.585, 15.48], [0.986, 8.418, 15.569], [6.106, 9.308, 15.718], [1.199, 5.475, 15.726], [3.555, 10.304, 15.74], [3.586, 1.562, 15.783], [6.165, 0.541, 15.778], [6.341, 6.435, 15.766], [1.105, 2.572, 15.895], [2.332, 6.5, 17.941], [4.885, 2.655, 17.909], [7.429, 10.291, 17.946], [4.884, 8.294, 17.969], [7.498, 4.443, 17.945], [2.286, 0.498, 17.996], [4.896, 5.459, 17.939], [7.445, 1.553, 18.028], [2.272, 9.285, 17.955], [6.183, 6.5, 20.167], [1.027, 2.6, 20.203], [3.601, 10.295, 20.181], [0.999, 8.302, 20.192], [3.618, 4.443, 20.179], [6.17, 0.501, 20.217], [1.028, 5.45, 20.162], [3.618, 1.583, 20.129], [6.171, 9.305, 20.236]]}, "structure_relaxed_in_r2scan": {"lattice_angstrom": [[7.738, 0.0, 0.0], [0.0, 11.608, 0.0], [2.255, 3.266, 35.874]], "species": ["In", "In", "Pt", "In", "Pt", "In", "Pt", "In", "In", "Pt", "In", "In", "Pt", "In", "In", "In", "In", "Pt", "P", "Al", "Al", "Al", "Al", "Al", "Al", "P", "P", "P", "P", "P", "P", "Al", "Al", "Al", "Al", "Al", "Al", "P", "P", "P", "P", "P", "P", "Al", "Al", "Al", "Al", "Al", "Al", "P", "P", "P", "P", "P", "P", "Al", "Al", "Al", "Al", "Al", "Al", "P", "P", "P", "P", "P", "P", "Al", "Al", "Al", "Al", "Al", "Al", "P", "P", "P", "P", "P", "P", "Al", "Al", "Al", "Al", "Al", "Al", "P", "P", "P", "P", "P", "P", "Al", "Al", "Al", "Al", "Al", "Al", "P", "P", "P", "P", "P", "P", "Al", "Al", "Al", "Al", "Al", "Al", "P", "P", "P", "P", "P", "P", "In", "In", "Pt", "Pt", "In", "Pt", "In", "In", "In", "In", "In", "Pt", "Pt", "In", "Pt", "In", "In", "In", "In", "In", "In", "In", "In", "In", "Pt", "Pt", "Pt", "In", "In", "In", "In", "In", "In", "Pt", "Pt", "Pt"], "cartesian_positions_angstrom": [[0.049, 8.855, -13.532], [5.186, 1.154, -13.509], [0.032, 6.05, -13.49], [2.676, 10.934, -13.487], [5.211, 9.863, -13.445], [0.064, 3.185, -13.499], [2.674, 2.223, -13.458], [2.662, 5.042, -13.361], [5.144, 7.012, -13.248], [1.412, 9.982, -11.342], [6.511, 10.98, -11.348], [1.321, 1.193, -11.267], [6.484, 2.103, -11.263], [6.623, 4.895, -11.209], [1.172, 6.948, -11.18], [3.942, 8.911, -11.071], [3.886, 3.12, -11.123], [3.838, 5.935, -10.902], [7.66, 8.956, -9.809], [5.554, 1.947, -8.997], [5.377, 5.817, -8.927], [2.416, 5.823, -8.895], [1.991, 9.681, -8.878], [2.451, 1.973, -8.832], [5.594, 9.579, -8.831], [5.77, 0.006, -7.586], [1.921, 3.904, -7.578], [5.766, 3.867, -7.573], [1.984, 0.027, -7.54], [2.014, 7.723, -7.514], [5.775, 7.658, -7.479], [3.888, -0.002, -6.141], [3.858, 3.87, -6.162], [3.882, 7.728, -6.105], [-0.007, 0.007, -6.194], [-0.031, 3.878, -6.189], [0.033, 7.726, -6.179], [3.869, 1.935, -4.788], [3.869, 5.804, -4.788], [3.869, 9.673, -4.788], [0.0, 1.935, -4.788], [0.0, 5.804, -4.788], [0.0, 9.673, -4.788], [5.804, 9.673, -3.42], [5.804, 1.935, -3.42], [5.804, 5.804, -3.42], [1.935, 9.673, -3.42], [1.935, 1.935, -3.42], [1.935, 5.804, -3.42], [5.804, 11.608, -2.052], [5.804, 3.869, -2.052], [5.804, 7.738, -2.052], [1.935, 11.608, -2.052], [1.935, 3.869, -2.052], [1.935, 7.738, -2.052], [0.0, 7.738, -0.684], [0.0, 0.0, -0.684], [0.0, 3.869, -0.684], [3.869, 7.738, -0.684], [3.869, 0.0, -0.684], [3.869, 3.869, -0.684], [0.0, 9.673, 0.684], [0.0, 1.935, 0.684], [0.0, 5.804, 0.684], [3.869, 9.673, 0.684], [3.869, 1.935, 0.684], [3.869, 5.804, 0.684], [1.935, 5.804, 2.052], [1.935, 9.673, 2.052], [1.935, 1.935, 2.052], [5.804, 5.804, 2.052], [5.804, 9.673, 2.052], [5.804, 1.935, 2.052], [1.935, 7.738, 3.42], [1.935, 11.608, 3.42], [1.935, 3.869, 3.42], [5.804, 7.738, 3.42], [5.804, 11.608, 3.42], [5.804, 3.869, 3.42], [3.869, 3.869, 4.788], [3.869, 7.738, 4.788], [3.869, 0.0, 4.788], [7.738, 3.869, 4.788], [7.738, 7.738, 4.788], [7.738, 0.0, 4.788], [3.886, 5.807, 6.164], [3.901, 9.665, 6.158], [3.899, 1.937, 6.162], [7.709, 5.809, 6.161], [7.727, 9.672, 6.156], [7.713, 1.933, 6.158], [1.933, 1.944, 7.477], [1.928, 5.87, 7.489], [1.943, 9.601, 7.485], [5.817, 9.708, 7.579], [5.797, 5.783, 7.592], [5.811, 1.921, 7.592], [2.026, 11.56, 8.742], [1.845, 3.927, 8.78], [5.816, 7.758, 8.917], [1.929, 7.733, 8.954], [5.741, 3.826, 9.013], [5.882, 0.021, 9.041], [3.676, 3.918, 10.241], [0.247, 11.519, 10.251], [3.819, 11.599, 10.272], [0.023, 3.957, 10.289], [3.906, 7.791, 10.318], [7.708, 7.757, 10.346], [0.715, 1.933, 11.476], [3.038, 1.938, 11.493], [3.661, 5.825, 11.623], [0.429, 9.641, 11.702], [4.032, 9.74, 11.738], [7.314, 5.817, 11.734], [6.296, 10.522, 13.15], [1.717, 6.528, 13.161], [2.241, 9.315, 13.317], [5.276, 5.46, 13.315], [4.771, 2.544, 13.49], [7.324, 1.533, 13.52], [1.98, 0.356, 13.823], [7.498, 4.176, 13.863], [4.533, 7.985, 13.903], [3.727, 4.57, 15.47], [0.963, 8.425, 15.562], [6.092, 9.31, 15.722], [1.188, 5.49, 15.717], [3.558, 10.32, 15.753], [3.568, 1.556, 15.76], [6.159, 0.546, 15.764], [6.332, 6.441, 15.769], [1.092, 2.58, 15.865], [2.324, 6.481, 17.945], [4.889, 2.626, 17.912], [7.445, 10.295, 17.938], [4.883, 8.281, 17.968], [7.499, 4.448, 17.932], [2.308, 0.527, 18.01], [4.893, 5.432, 17.91], [7.466, 1.548, 18.005], [2.288, 9.294, 17.951], [6.169, 6.467, 20.161], [1.022, 2.578, 20.207], [3.608, 10.306, 20.187], [1.004, 8.292, 20.199], [3.614, 4.454, 20.187], [6.18, 0.528, 20.222], [1.008, 5.428, 20.16], [3.615, 1.605, 20.154], [6.177, 9.301, 20.228]]}}, {"contact_face": "(100)", "contact_strains_percent": [-4.5, -4.5], "area_angstrom2": 74.9, "formula": "Al41In32P40Pt20", "electron_barrier_eV": 0.91, "hole_barrier_eV": 1.35, "interface_energy_J_per_m2": 1.16, "k_mesh": [4, 4, 1], "largest_force_eV_per_angstrom": 0.032, "relaxation_settled": true, "thickest_mixed_layer_angstrom": 0.0, "contact_atoms": 52, "contact_atoms_over_3.6_angstrom_from_the_semiconductors": 34, "structure_from_the_learned_potential": {"lattice_angstrom": [[3.869, 7.738, 0.0], [-7.738, 3.869, 0.0], [0.957, 2.911, 36.687]], "species": ["In", "In", "In", "In", "In", "In", "In", "In", "Pt", "Pt", "Pt", "Pt", "Al", "Al", "Al", "P", "P", "P", "P", "P", "Al", "Al", "Al", "Al", "Al", "P", "P", "P", "P", "P", "Al", "Al", "Al", "Al", "Al", "P", "P", "P", "P", "P", "Al", "Al", "Al", "Al", "Al", "P", "P", "P", "P", "P", "Al", "Al", "Al", "Al", "Al", "P", "P", "P", "P", "P", "Al", "Al", "Al", "Al", "Al", "P", "P", "P", "P", "P", "Al", "Al", "Al", "Al", "Al", "P", "P", "P", "P", "P", "Al", "Al", "Al", "Al", "Al", "P", "P", "P", "P", "P", "Al", "Al", "Al", "Pt", "Pt", "Pt", "Pt", "In", "In", "In", "In", "In", "In", "In", "In", "Pt", "Pt", "Pt", "Pt", "In", "In", "In", "In", "In", "In", "In", "In", "Pt", "Pt", "Pt", "Pt", "In", "In", "In", "In", "In", "In", "In", "In", "Pt", "Pt", "Pt", "Pt"], "cartesian_positions_angstrom": [[0.01, 3.875, -14.144], [-6.592, 4.786, -14.028], [-1.146, 6.828, -14.005], [1.938, 7.74, -13.999], [-2.872, 2.893, -13.853], [-4.857, 8.72, -13.847], [-3.868, 5.806, -13.769], [-1.931, 9.678, -13.618], [-0.773, 1.837, -12.369], [0.789, 5.907, -12.36], [-3.111, 7.728, -11.899], [-4.618, 3.881, -11.9], [-7.023, 3.864, -11.289], [-0.712, 7.749, -11.279], [0.005, 3.87, -11.286], [-3.871, 5.805, -10.569], [-3.789, 9.523, -10.394], [-3.948, 2.09, -10.39], [-0.016, 1.897, -10.015], [0.018, 5.842, -10.012], [-5.623, 5.857, -8.934], [-2.116, 5.753, -8.934], [-1.934, 9.676, -8.905], [2.093, 5.795, -8.878], [-2.089, 1.945, -8.879], [-5.784, 3.9, -7.557], [-1.955, 7.712, -7.559], [1.934, 7.739, -7.532], [-1.973, 3.866, -7.514], [-5.764, 7.743, -7.513], [-0.018, 7.719, -6.169], [-3.889, 3.868, -6.14], [-3.847, 7.74, -6.139], [0.018, 0.02, -6.169], [0.001, 3.87, -6.172], [0.0, 9.673, -4.788], [-3.869, 5.804, -4.788], [-3.869, 9.673, -4.788], [0.0, 1.935, -4.788], [0.0, 5.804, -4.788], [1.935, 5.804, -3.42], [-1.935, 1.935, -3.42], [-1.935, 5.804, -3.42], [-1.935, 9.673, -3.42], [-5.804, 5.804, -3.42], [1.935, 7.738, -2.052], [-1.935, 3.869, -2.052], [-1.935, 7.738, -2.052], [-5.804, 3.869, -2.052], [1.935, 3.869, -2.052], [-3.869, 7.738, -0.684], [0.0, 0.0, -0.684], [0.0, 3.869, -0.684], [0.0, 7.738, -0.684], [-3.869, 3.869, -0.684], [-3.869, 9.673, 0.684], [0.0, 1.935, 0.684], [0.0, 5.804, 0.684], [-3.869, 1.935, 0.684], [-3.869, 5.804, 0.684], [-1.935, 5.804, 2.052], [-1.935, 9.673, 2.052], [-5.804, 5.804, 2.052], [1.935, 5.804, 2.052], [-1.935, 1.935, 2.052], [-1.935, 7.738, 3.42], [-5.804, 3.869, 3.42], [1.935, 3.869, 3.42], [1.935, 7.738, 3.42], [-1.935, 3.869, 3.42], [0.0, 3.869, 4.788], [0.0, 7.738, 4.788], [-3.869, 3.869, 4.788], [-3.869, 7.738, 4.788], [0.0, 0.0, 4.788], [0.025, 5.788, 6.177], [-3.87, 1.934, 6.168], [-3.895, 5.818, 6.177], [-3.868, 9.648, 6.153], [-0.002, 1.959, 6.153], [-1.946, 9.52, 7.515], [-1.925, 2.089, 7.515], [-1.934, 5.804, 7.528], [-5.846, 5.982, 7.561], [1.977, 5.625, 7.562], [-5.762, 3.853, 8.648], [1.895, 7.752, 8.646], [-2.09, 7.657, 9.022], [-1.781, 3.95, 9.024], [-5.8, 7.737, 9.197], [0.002, 0.01, 9.919], [-0.009, 7.025, 9.917], [-3.86, 4.587, 9.921], [0.014, 4.619, 10.529], [-3.876, 6.992, 10.536], [1.831, 8.526, 10.989], [-5.706, 3.096, 11.003], [-1.929, 5.813, 12.25], [1.938, 3.882, 12.406], [-0.979, 2.883, 12.468], [-2.888, 8.74, 12.487], [-3.868, 1.941, 12.632], [-4.78, 5.028, 12.644], [0.913, 6.601, 12.645], [-0.004, 0.009, 12.775], [-1.021, 7.655, 14.232], [2.87, 5.739, 14.29], [-2.829, 3.956, 14.222], [0.982, 2.026, 14.281], [-3.857, 1.939, 15.861], [-0.013, 0.018, 15.956], [-1.922, 5.805, 16.0], [1.919, 3.885, 16.031], [-2.896, 8.699, 15.928], [0.947, 6.778, 15.992], [-4.816, 4.85, 15.926], [-0.973, 2.927, 15.966], [-0.021, 4.829, 17.728], [-3.866, 6.764, 17.66], [-1.945, 1.0, 17.662], [-5.782, 2.909, 17.594], [0.968, 6.795, 19.366], [-2.896, 8.73, 19.28], [-0.979, 2.9, 19.452], [-4.845, 4.833, 19.319], [-1.954, 5.81, 19.403], [1.938, 3.86, 19.38], [-3.875, 1.966, 19.348], [0.014, 0.017, 19.338], [1.042, 1.87, 21.09], [-2.996, 3.933, 21.099], [2.984, 5.8, 21.032], [-1.048, 7.78, 21.042]]}, "structure_relaxed_in_r2scan": {"lattice_angstrom": [[3.869, 7.738, 0.0], [-7.738, 3.869, 0.0], [0.949, 2.903, 36.657]], "species": ["In", "In", "In", "In", "In", "In", "In", "In", "Pt", "Pt", "Pt", "Pt", "Al", "Al", "Al", "P", "P", "P", "P", "P", "Al", "Al", "Al", "Al", "Al", "P", "P", "P", "P", "P", "Al", "Al", "Al", "Al", "Al", "P", "P", "P", "P", "P", "Al", "Al", "Al", "Al", "Al", "P", "P", "P", "P", "P", "Al", "Al", "Al", "Al", "Al", "P", "P", "P", "P", "P", "Al", "Al", "Al", "Al", "Al", "P", "P", "P", "P", "P", "Al", "Al", "Al", "Al", "Al", "P", "P", "P", "P", "P", "Al", "Al", "Al", "Al", "Al", "P", "P", "P", "P", "P", "Al", "Al", "Al", "Pt", "Pt", "Pt", "Pt", "In", "In", "In", "In", "In", "In", "In", "In", "Pt", "Pt", "Pt", "Pt", "In", "In", "In", "In", "In", "In", "In", "In", "Pt", "Pt", "Pt", "Pt", "In", "In", "In", "In", "In", "In", "In", "In", "Pt", "Pt", "Pt", "Pt"], "cartesian_positions_angstrom": [[0.015, 3.87, -14.127], [-6.566, 4.747, -14.023], [-1.162, 6.867, -13.999], [1.942, 7.734, -13.977], [-2.864, 2.91, -13.841], [-4.854, 8.71, -13.842], [-3.866, 5.804, -13.731], [-1.929, 9.68, -13.598], [-0.758, 1.829, -12.402], [0.774, 5.904, -12.391], [-3.108, 7.74, -11.879], [-4.622, 3.87, -11.88], [-7.054, 3.865, -11.306], [-0.677, 7.74, -11.294], [-0.009, 3.87, -11.294], [-3.865, 5.807, -10.588], [-3.779, 9.54, -10.362], [-3.96, 2.069, -10.362], [-0.025, 1.906, -10.027], [0.024, 5.828, -10.02], [-5.629, 5.849, -8.955], [-2.108, 5.76, -8.95], [-1.934, 9.673, -8.888], [2.097, 5.791, -8.876], [-2.095, 1.947, -8.877], [-5.778, 3.905, -7.554], [-1.96, 7.705, -7.553], [1.934, 7.739, -7.531], [-1.974, 3.872, -7.518], [-5.763, 7.734, -7.518], [-0.018, 7.718, -6.173], [-3.886, 3.87, -6.143], [-3.852, 7.738, -6.142], [0.018, 0.021, -6.173], [0.0, 3.869, -6.177], [0.0, 9.673, -4.788], [-3.869, 5.804, -4.788], [-3.869, 9.673, -4.788], [0.0, 1.935, -4.788], [0.0, 5.804, -4.788], [1.935, 5.804, -3.42], [-1.935, 1.935, -3.42], [-1.935, 5.804, -3.42], [-1.935, 9.673, -3.42], [-5.804, 5.804, -3.42], [1.935, 7.738, -2.052], [-1.935, 3.869, -2.052], [-1.935, 7.738, -2.052], [-5.804, 3.869, -2.052], [1.935, 3.869, -2.052], [-3.869, 7.738, -0.684], [0.0, 0.0, -0.684], [0.0, 3.869, -0.684], [0.0, 7.738, -0.684], [-3.869, 3.869, -0.684], [-3.869, 9.673, 0.684], [0.0, 1.935, 0.684], [0.0, 5.804, 0.684], [-3.869, 1.935, 0.684], [-3.869, 5.804, 0.684], [-1.935, 5.804, 2.052], [-1.935, 9.673, 2.052], [-5.804, 5.804, 2.052], [1.935, 5.804, 2.052], [-1.935, 1.935, 2.052], [-1.935, 7.738, 3.42], [-5.804, 3.869, 3.42], [1.935, 3.869, 3.42], [1.935, 7.738, 3.42], [-1.935, 3.869, 3.42], [0.0, 3.869, 4.788], [0.0, 7.738, 4.788], [-3.869, 3.869, 4.788], [-3.869, 7.738, 4.788], [0.0, 0.0, 4.788], [0.031, 5.786, 6.173], [-3.868, 1.935, 6.163], [-3.898, 5.823, 6.172], [-3.872, 9.647, 6.153], [0.006, 1.961, 6.154], [-1.946, 9.517, 7.512], [-1.921, 2.094, 7.51], [-1.933, 5.806, 7.514], [-5.838, 5.972, 7.578], [1.972, 5.635, 7.578], [-5.772, 3.844, 8.662], [1.912, 7.764, 8.656], [-2.066, 7.648, 8.993], [-1.799, 3.963, 8.993], [-5.799, 7.738, 9.211], [0.002, 0.01, 9.931], [0.0, 7.063, 9.933], [-3.864, 4.553, 9.938], [0.006, 4.629, 10.504], [-3.866, 6.986, 10.514], [1.829, 8.512, 11.03], [-5.703, 3.12, 11.042], [-1.928, 5.814, 12.228], [1.94, 3.883, 12.367], [-0.962, 2.883, 12.462], [-2.902, 8.74, 12.486], [-3.87, 1.939, 12.611], [-4.739, 5.051, 12.655], [0.88, 6.58, 12.648], [-0.004, 0.006, 12.761], [-1.034, 7.674, 14.232], [2.859, 5.739, 14.273], [-2.811, 3.933, 14.219], [0.992, 2.041, 14.256], [-3.86, 1.935, 15.85], [-0.015, 0.031, 15.935], [-1.917, 5.797, 15.987], [1.924, 3.885, 16.03], [-2.907, 8.712, 15.913], [0.946, 6.776, 15.98], [-4.817, 4.845, 15.91], [-0.965, 2.912, 15.956], [-0.012, 4.817, 17.719], [-3.853, 6.766, 17.646], [-1.958, 0.989, 17.648], [-5.79, 2.924, 17.582], [0.972, 6.787, 19.366], [-2.887, 8.729, 19.257], [-0.994, 2.89, 19.443], [-4.849, 4.834, 19.316], [-1.94, 5.812, 19.396], [1.935, 3.85, 19.374], [-3.878, 1.958, 19.331], [0.001, 0.001, 19.33], [1.014, 1.859, 21.062], [-2.983, 3.94, 21.078], [2.992, 5.781, 21.026], [-1.05, 7.79, 21.038]]}}], "notes_on_the_results": {"notes": ["the search could add or remove atoms at the chemical potentials given, as if from a reservoir, and the interface energy includes what that gained; had the two crystals been their only source, with pure elements left over, the same cells would give 1.59 J/m², or less if those elements reacted in turn"]}, "run_times": ["structure search with the learned potential PET-MAD, 3 runs (133 to 153 atoms): 399 to 887 s each on 16 vCPUs (AMD EPYC, Intel Xeon).", "r²SCAN relaxation in our DFT code, 3 runs (133 to 153 atoms): 90 to 110 s each on 16 vCPUs (AMD EPYC, Intel Xeon).", "r²SCAN single point in our DFT code (153 atoms): 459 s on 16 vCPUs (Intel Xeon).", "r²SCAN single point in our DFT code, 2 runs (133 to 151 atoms): 98 to 111 s each on 16 vCPUs (AMD EPYC)."]}